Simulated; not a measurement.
{"material": "Si₀.₄₃₇₅Ge₀.₅₆₂₅/Si₀.₀₆₂₅Ge₀.₉₃₇₅ on Si₀.₀₆₂₅Ge₀.₉₃₇₅(001)", "family": "junctions of silicon, germanium and tin", "design": {"substrate": "Si0.0625Ge0.9375", "face": "001", "first": "Si0.4375Ge0.5625", "second": "Si0.0625Ge0.9375"}, "junction": "Si₀.₄₃₇₅Ge₀.₅₆₂₅/Si₀.₀₆₂₅Ge₀.₉₃₇₅ on Si₀.₀₆₂₅Ge₀.₉₃₇₅(001)", "substrate": "Si0.0625Ge0.9375", "face": "001", "method": "VASP. Each layer is strained to the substrate's lattice and relaxed in r²SCAN+rVV10. Its band edges are HSE06's, plus the shift that spin–orbit coupling gives the valence edge in r²SCAN. A superlattice of the two, relaxed in r²SCAN, lines them up. An alloy's conduction edge is the centre of its lowest unfolded valley. Its valence edge comes from the centre of its cell's three top levels, split again by the standard three-band formula, with its parents' calculated splitting under this strain and the cell's own strength of spin–orbit coupling.", "check_against_measurements": {"summary": "Against 19 measured junctions on (001), the barrier for holes missed by 0.10 eV on average, which passed narrowly. Most were measured by only one laboratory each, 17 have pure silicon as one side, and only three differ in tin, by up to 10%. The four barriers for electrons all join silicon to alloys with at most 35% germanium, so those in germanium-rich or tin alloys are unchecked, as are junctions of germanium with its tin alloys, the (110) face and the gaps.", "properties": {"barrier for holes": {"bar": "met", "least_change_taken_as_resolved": "0.2 eV"}, "barrier for electrons": {"bar": "missed, with only four measured junctions against the six needed, though those were 0.05 eV off on average", "least_change_taken_as_resolved": "0.2 eV"}}}, "limits": "The atoms are at rest and the interfaces abrupt. Each layer is taken as coherent and uniform, whether or not it could be grown so. This method's gaps are mostly too small, by up to about 0.3 eV in cubic III–V compounds, 0.5 in cubic II–VI ones and 0.9 in ZnO, so it can close a narrow gap that is really open. Against the centre of the top levels in cells of 256 atoms, in r²SCAN without spin–orbit coupling, an alloy's valence edge was mostly within 0.04 eV, but up to 0.12 too low in alloys of very unlike anions, whose highest, partly localised level lay up to 0.18 above it. The small cell also mixes the valleys, so the conduction edge can lie 0.3 eV above the cell's lowest level, and is then uncertain by about 0.1.", "definition": "A barrier is the step in energy that a carrier meets in passing from the first layer into the second, as the mean of the superlattice's two interfaces. For electrons it is the second layer's conduction edge less the first's, and for holes the first layer's valence edge less the second's.", "barriers_eV": {"HSE06": {"electrons": 0.267, "holes": -0.16}, "HSE06 with spin–orbit coupling": {"electrons": 0.267, "holes": -0.225}}, "alignment_as_calculated": "of type II, with electrons in the first layer and holes in the second, whose edges lie 0.52 eV apart", "first_layer": {"material": "Si0.4375Ge0.5625", "cell": "one special quasirandom structure of 32 atoms", "unstrained_a_by_Vegards_law_A": 5.555, "mean_strain_in_plane_percent": 1.48, "strain_along_growth_axis_percent": -1.32, "mean_tensile_stress_in_plane_GPa": 2.5, "mean_bond_lengths_A": {"Ge–Ge": 2.455, "Si–Ge": 2.414, "Si–Si": 2.374}, "band_gap_eV": {"HSE06": 0.767, "HSE06 with spin–orbit coupling": 0.74}, "HSE06_valleys_above_conduction_edge_eV": {"Δ": [0.28, 0.28, 0.0], "X": [0.39, 0.4, 0.14], "L": [0.41, 0.42, 0.42, 0.4], "Γ": [1.21]}, "splitting_of_top_two_valence_bands_from_its_parents_under_this_strain_eV": 0.157, "small_cells_own_highest_level_above_the_valence_edge_eV": -0.005, "structure_before_relaxing": {"cell_A": [[7.972, 0.0, 0.0], [0.0, 7.972, 0.0], [0.0, 0.0, 10.958]], "symbols": ["Si", "Ge", "Ge", "Si", "Si", "Si", "Ge", "Si", "Ge", "Ge", "Si", "Si", "Ge", "Ge", "Si", "Ge", "Ge", "Si", "Ge", "Si", "Ge", "Si", "Ge", "Ge", "Ge", "Ge", "Si", "Ge", "Ge", "Si", "Si", "Ge"], "positions_A": [[0.0, 0.0, 0.685], [1.993, 0.0, 2.055], [1.993, 1.993, 3.424], [0.0, 1.993, 4.794], [0.0, 0.0, 6.164], [1.993, 0.0, 7.534], [1.993, 1.993, 8.903], [0.0, 1.993, 10.273], [0.0, 3.986, 0.685], [1.993, 3.986, 2.055], [1.993, 5.979, 3.424], [0.0, 5.979, 4.794], [0.0, 3.986, 6.164], [1.993, 3.986, 7.534], [1.993, 5.979, 8.903], [0.0, 5.979, 10.273], [3.986, 0.0, 0.685], [5.979, 0.0, 2.055], [5.979, 1.993, 3.424], [3.986, 1.993, 4.794], [3.986, 0.0, 6.164], [5.979, 0.0, 7.534], [5.979, 1.993, 8.903], [3.986, 1.993, 10.273], [3.986, 3.986, 0.685], [5.979, 3.986, 2.055], [5.979, 5.979, 3.424], [3.986, 5.979, 4.794], [3.986, 3.986, 6.164], [5.979, 3.986, 7.534], [5.979, 5.979, 8.903], [3.986, 5.979, 10.273]]}, "structure_after_relaxing": {"cell_A": [[7.972, 0.0, 0.0], [0.0, 7.972, 0.0], [0.0, 0.0, 10.964]], "symbols": ["Si", "Ge", "Ge", "Si", "Si", "Si", "Ge", "Si", "Ge", "Ge", "Si", "Si", "Ge", "Ge", "Si", "Ge", "Ge", "Si", "Ge", "Si", "Ge", "Si", "Ge", "Ge", "Ge", "Ge", "Si", "Ge", "Ge", "Si", "Si", "Ge"], "positions_A": [[-0.029, 0.013, 0.686], [1.959, -0.023, 2.061], [1.986, 1.984, 3.484], [-0.008, 1.961, 4.841], [-0.001, -0.014, 6.167], [1.96, -0.023, 7.521], [1.954, 1.953, 8.912], [-0.009, 1.959, 10.302], [-0.0, 3.97, 0.657], [1.98, 4.009, 2.09], [1.956, 5.988, 3.451], [-0.007, 6.013, 4.786], [-0.031, 4.001, 6.139], [1.979, 4.008, 7.549], [1.983, 6.016, 8.881], [-0.009, 6.014, 10.245], [4.017, -0.017, 0.713], [6.013, -0.022, 2.06], [5.988, 1.954, 3.454], [3.995, 1.98, 4.816], [3.986, 0.015, 6.196], [6.011, -0.023, 7.52], [6.018, 1.984, 8.882], [3.995, 1.98, 10.275], [3.986, 4.004, 0.685], [5.992, 4.01, 2.088], [6.018, 6.017, 3.424], [3.994, 5.992, 4.757], [4.016, 3.971, 6.167], [5.992, 4.007, 7.546], [5.988, 5.986, 8.853], [3.993, 5.993, 10.213]]}}, "second_layer": {"material": "Si0.0625Ge0.9375", "cell": "one special quasirandom structure of 32 atoms", "unstrained_a_by_Vegards_law_A": 5.637, "mean_strain_in_plane_percent": 0.0, "strain_along_growth_axis_percent": -0.01, "mean_tensile_stress_in_plane_GPa": 0.0, "mean_bond_lengths_A": {"Ge–Ge": 2.446, "Si–Ge": 2.407}, "band_gap_eV": {"HSE06": 0.874, "HSE06 with spin–orbit coupling": 0.783}, "HSE06_valleys_above_conduction_edge_eV": {"L": [0.0, 0.0, 0.0, 0.0], "Δ": [0.17, 0.17, 0.16], "Γ": [0.21], "X": [0.35, 0.32, 0.31]}, "splitting_of_top_two_valence_bands_from_its_parents_under_this_strain_eV": 0.0, "small_cells_own_highest_level_above_the_valence_edge_eV": 0.001, "structure_before_relaxing": {"cell_A": [[7.972, 0.0, 0.0], [0.0, 7.972, 0.0], [0.0, 0.0, 11.274]], "symbols": ["Ge", "Si", "Ge", "Ge", "Ge", "Ge", "Ge", "Ge", "Ge", "Ge", "Ge", "Ge", "Ge", "Ge", "Ge", "Ge", "Ge", "Ge", "Ge", "Ge", "Ge", "Ge", "Ge", "Si", "Ge", "Ge", "Ge", "Ge", "Ge", "Ge", "Ge", "Ge"], "positions_A": [[0.0, 0.0, 0.705], [1.993, 0.0, 2.114], [1.993, 1.993, 3.523], [0.0, 1.993, 4.932], [0.0, 0.0, 6.342], [1.993, 0.0, 7.751], [1.993, 1.993, 9.16], [0.0, 1.993, 10.569], [0.0, 3.986, 0.705], [1.993, 3.986, 2.114], [1.993, 5.979, 3.523], [0.0, 5.979, 4.932], [0.0, 3.986, 6.342], [1.993, 3.986, 7.751], [1.993, 5.979, 9.16], [0.0, 5.979, 10.569], [3.986, 0.0, 0.705], [5.979, 0.0, 2.114], [5.979, 1.993, 3.523], [3.986, 1.993, 4.932], [3.986, 0.0, 6.342], [5.979, 0.0, 7.751], [5.979, 1.993, 9.16], [3.986, 1.993, 10.569], [3.986, 3.986, 0.705], [5.979, 3.986, 2.114], [5.979, 5.979, 3.523], [3.986, 5.979, 4.932], [3.986, 3.986, 6.342], [5.979, 3.986, 7.751], [5.979, 5.979, 9.16], [3.986, 5.979, 10.569]]}, "structure_after_relaxing": {"cell_A": [[7.972, 0.0, 0.0], [0.0, 7.972, 0.0], [0.0, 0.0, 11.273]], "symbols": ["Ge", "Si", "Ge", "Ge", "Ge", "Ge", "Ge", "Ge", "Ge", "Ge", "Ge", "Ge", "Ge", "Ge", "Ge", "Ge", "Ge", "Ge", "Ge", "Ge", "Ge", "Ge", "Ge", "Si", "Ge", "Ge", "Ge", "Ge", "Ge", "Ge", "Ge", "Ge"], "positions_A": [[0.027, 0.001, 0.728], [1.997, 0.004, 2.106], [1.993, 1.965, 3.499], [0.005, 1.989, 4.925], [0.0, 0.005, 6.347], [1.997, 0.005, 7.757], [2.021, 1.993, 9.183], [0.004, 1.988, 10.575], [0.0, 3.986, 0.704], [1.998, 3.982, 2.107], [1.998, 6.007, 3.492], [0.005, 5.983, 4.925], [0.004, 3.981, 6.341], [1.997, 3.981, 7.757], [1.993, 5.979, 9.159], [0.004, 5.984, 10.575], [3.958, 0.028, 0.704], [5.974, 0.004, 2.107], [5.979, 1.992, 3.522], [3.981, 1.989, 4.925], [3.986, 0.0, 6.341], [5.975, 0.005, 7.757], [5.951, 1.988, 9.189], [3.982, 1.988, 10.575], [3.985, 3.959, 0.681], [5.974, 3.982, 2.107], [5.975, 5.98, 3.517], [3.981, 5.983, 4.925], [3.981, 3.986, 6.335], [5.975, 3.981, 7.757], [5.978, 5.983, 9.165], [3.982, 5.984, 10.574]]}}, "superlattice_before_relaxing": {"cell_A": [[7.972, 0.0, 0.0], [0.0, 7.972, 0.0], [0.0, 0.0, 33.354]], "symbols": ["Si", "Ge", "Ge", "Si", "Si", "Si", "Ge", "Si", "Ge", "Ge", "Si", "Si", "Ge", "Ge", "Si", "Ge", "Ge", "Si", "Ge", "Si", "Ge", "Si", "Ge", "Ge", "Ge", "Ge", "Si", "Ge", "Ge", "Si", "Si", "Ge", "Si", "Ge", "Ge", "Si", "Ge", "Ge", "Si", "Si", "Ge", "Si", "Ge", "Si", "Ge", "Ge", "Si", "Ge", "Ge", "Si", "Ge", "Ge", "Ge", "Ge", "Ge", "Ge", "Ge", "Ge", "Ge", "Ge", "Ge", "Ge", "Ge", "Ge", "Ge", "Ge", "Ge", "Ge", "Ge", "Ge", "Ge", "Si", "Ge", "Ge", "Ge", "Ge", "Ge", "Ge", "Ge", "Ge", "Ge", "Si", "Ge", "Ge", "Ge", "Ge", "Ge", "Ge", "Ge", "Ge", "Ge", "Ge", "Ge", "Ge", "Ge", "Ge"], "positions_A": [[7.943, 0.013, 0.686], [1.959, 7.949, 2.061], [1.986, 1.984, 3.484], [7.964, 1.961, 4.841], [7.971, 7.958, 6.167], [1.96, 7.949, 7.521], [1.954, 1.953, 8.912], [7.963, 1.959, 10.302], [7.972, 3.97, 0.657], [1.98, 4.009, 2.09], [1.956, 5.988, 3.451], [7.965, 6.013, 4.786], [7.941, 4.001, 6.139], [1.979, 4.008, 7.549], [1.983, 6.016, 8.881], [7.963, 6.014, 10.245], [4.017, 7.955, 0.713], [6.013, 7.95, 2.06], [5.988, 1.954, 3.454], [3.995, 1.98, 4.816], [3.986, 0.015, 6.196], [6.011, 7.949, 7.52], [6.018, 1.984, 8.882], [3.995, 1.98, 10.275], [3.986, 4.004, 0.685], [5.992, 4.01, 2.088], [6.018, 6.017, 3.424], [3.994, 5.992, 4.757], [4.016, 3.971, 6.167], [5.992, 4.007, 7.546], [5.988, 5.986, 8.853], [3.993, 5.993, 10.213], [7.943, 0.013, 11.649], [1.959, 7.949, 13.025], [1.986, 1.984, 14.448], [7.964, 1.961, 15.805], [7.972, 3.97, 11.621], [1.98, 4.009, 13.054], [1.956, 5.988, 14.415], [7.965, 6.013, 15.749], [4.017, 7.955, 11.677], [6.013, 7.95, 13.024], [5.988, 1.954, 14.418], [3.995, 1.98, 15.779], [3.986, 4.004, 11.649], [5.992, 4.01, 13.052], [6.018, 6.017, 14.388], [3.994, 5.992, 15.721], [0.027, 0.001, 17.173], [1.997, 0.004, 18.552], [1.993, 1.965, 19.944], [0.005, 1.989, 21.371], [0.0, 0.005, 22.793], [1.997, 0.005, 24.202], [2.021, 1.993, 25.629], [0.004, 1.988, 27.02], [0.0, 3.986, 17.15], [1.998, 3.982, 18.553], [1.998, 6.007, 19.938], [0.005, 5.983, 21.371], [0.004, 3.981, 22.786], [1.997, 3.981, 24.202], [1.993, 5.979, 25.605], [0.004, 5.984, 27.02], [3.958, 0.028, 17.15], [5.974, 0.004, 18.553], [5.979, 1.992, 19.968], [3.981, 1.989, 21.37], [3.986, 0.0, 22.786], [5.975, 0.005, 24.202], [5.951, 1.988, 25.635], [3.982, 1.988, 27.021], [3.985, 3.959, 17.127], [5.974, 3.982, 18.552], [5.975, 5.98, 19.962], [3.981, 5.983, 21.371], [3.981, 3.986, 22.78], [5.975, 3.981, 24.202], [5.978, 5.983, 25.61], [3.982, 5.984, 27.02], [0.027, 0.001, 28.446], [1.997, 0.004, 29.824], [1.993, 1.965, 31.217], [0.005, 1.989, 32.643], [0.0, 3.986, 28.423], [1.998, 3.982, 29.825], [1.998, 6.007, 31.211], [0.005, 5.983, 32.643], [3.958, 0.028, 28.423], [5.974, 0.004, 29.825], [5.979, 1.992, 31.24], [3.981, 1.989, 32.643], [3.985, 3.959, 28.399], [5.974, 3.982, 29.825], [5.975, 5.98, 31.235], [3.981, 5.983, 32.643]]}, "superlattice_after_relaxing": {"cell_A": [[7.972, 0.0, 0.0], [0.0, 7.972, 0.0], [0.0, 0.0, 33.354]], "symbols": ["Si", "Ge", "Ge", "Si", "Si", "Si", "Ge", "Si", "Ge", "Ge", "Si", "Si", "Ge", "Ge", "Si", "Ge", "Ge", "Si", "Ge", "Si", "Ge", "Si", "Ge", "Ge", "Ge", "Ge", "Si", "Ge", "Ge", "Si", "Si", "Ge", "Si", "Ge", "Ge", "Si", "Ge", "Ge", "Si", "Si", "Ge", "Si", "Ge", "Si", "Ge", "Ge", "Si", "Ge", "Ge", "Si", "Ge", "Ge", "Ge", "Ge", "Ge", "Ge", "Ge", "Ge", "Ge", "Ge", "Ge", "Ge", "Ge", "Ge", "Ge", "Ge", "Ge", "Ge", "Ge", "Ge", "Ge", "Si", "Ge", "Ge", "Ge", "Ge", "Ge", "Ge", "Ge", "Ge", "Ge", "Si", "Ge", "Ge", "Ge", "Ge", "Ge", "Ge", "Ge", "Ge", "Ge", "Ge", "Ge", "Ge", "Ge", "Ge"], "positions_A": [[7.948, -0.006, 0.698], [1.96, 7.947, 2.074], [1.983, 1.982, 3.497], [7.963, 1.96, 4.85], [7.97, 7.957, 6.172], [1.959, 7.949, 7.524], [1.954, 1.952, 8.917], [7.961, 1.958, 10.305], [7.979, 3.989, 0.668], [1.979, 4.008, 2.107], [1.96, 5.988, 3.464], [7.964, 6.014, 4.789], [7.939, 4.002, 6.143], [1.979, 4.008, 7.552], [1.983, 6.017, 8.882], [7.961, 6.013, 10.244], [4.011, 7.961, 0.714], [6.012, 7.949, 2.062], [5.991, 1.953, 3.459], [3.997, 1.979, 4.821], [3.987, 0.016, 6.201], [6.012, 7.949, 7.522], [6.019, 1.983, 8.884], [3.997, 1.979, 10.278], [3.978, 3.994, 0.695], [5.992, 4.008, 2.09], [6.015, 6.016, 3.427], [3.996, 5.993, 4.767], [4.018, 3.969, 6.172], [5.992, 4.007, 7.549], [5.988, 5.987, 8.851], [3.996, 5.995, 10.213], [7.939, 0.012, 11.651], [1.956, 7.947, 13.022], [1.989, 1.988, 14.435], [7.974, 1.985, 15.79], [7.968, 3.971, 11.623], [1.983, 4.012, 13.045], [1.957, 5.986, 14.41], [7.974, 5.99, 15.749], [4.02, 7.953, 11.682], [6.016, 7.948, 13.035], [5.985, 1.957, 14.426], [3.986, 1.978, 15.782], [3.989, 4.006, 11.645], [5.988, 4.012, 13.058], [6.017, 6.016, 14.402], [3.986, 5.998, 15.729], [0.03, -0.006, 17.148], [1.988, -0.002, 18.551], [1.988, 1.969, 19.928], [0.006, 1.991, 21.365], [0.001, 0.007, 22.79], [1.999, 0.006, 24.198], [2.022, 1.994, 25.625], [0.005, 1.989, 27.016], [-0.004, 3.995, 17.112], [1.991, 3.99, 18.533], [1.991, 6.004, 19.935], [0.006, 5.982, 21.374], [0.005, 3.98, 22.786], [1.999, 3.98, 24.197], [1.994, 5.978, 25.601], [0.005, 5.983, 27.018], [3.957, 0.019, 17.171], [5.985, -0.002, 18.55], [5.985, 1.995, 19.955], [3.981, 1.99, 21.354], [3.985, 0.002, 22.776], [5.972, 0.006, 24.198], [5.949, 1.99, 25.632], [3.981, 1.991, 27.019], [3.992, 3.972, 17.123], [5.983, 3.99, 18.543], [5.981, 5.979, 19.963], [3.98, 5.982, 21.362], [3.981, 3.985, 22.771], [5.973, 3.98, 24.197], [5.977, 5.982, 25.608], [3.98, 5.98, 27.02], [0.027, 0.003, 28.443], [1.999, 0.007, 29.817], [1.991, 1.954, 31.228], [0.001, 1.953, 32.659], [0.002, 3.983, 28.423], [1.993, 3.978, 29.838], [1.996, 6.017, 31.208], [0.001, 6.015, 32.639], [3.957, 0.03, 28.415], [5.97, 0.007, 29.818], [5.979, 1.987, 31.246], [3.983, 1.983, 32.654], [3.982, 3.956, 28.407], [5.977, 3.978, 29.828], [5.975, 5.983, 31.225], [3.983, 5.986, 32.633]]}, "run_times": ["r²SCAN+rVV10 relaxation of a strained layer in VASP, 2 runs (32 atoms): 857 to 1,800 s each on 16 vCPUs (AMD EPYC, Intel Xeon).", "r²SCAN and HSE06 levels of a strained layer in VASP, 2 runs (32 atoms): 1,546 to 2,847 s each on 16 vCPUs (AMD EPYC, Intel Xeon).", "r²SCAN levels of a strained layer, without and with spin–orbit coupling, in VASP, 2 runs (32 atoms): 853 to 1,308 s each on 16 vCPUs (AMD EPYC).", "r²SCAN relaxation of the superlattice in VASP (96 atoms): 1,261 s on 60 vCPUs (AMD EPYC)."]}